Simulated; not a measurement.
{"formula": "KSnSbTe3", "space_group": "P2_1/m", "property": "electric field gradients and quadrupole couplings", "method": {"name": "r²SCAN+rVV10", "program": "dft", "known_error": "In our tests on 74 crystals, 83 quadrupole couplings of various elements lay typically 10% from the measured ones, and within 25% four times in five, though small ones can be far off."}, "notes": ["The gradients are for atoms at rest. Vzz is the tensor's principal value of largest size. A coupling is the size of eQVzz/h, for the isotope's tabulated quadrupole moment Q (Stone, IAEA, INDC(NDS)-0833, 2021). A site's number counts its element's sites in the structure's order.", "Spin–orbit coupling is left out, which can move the gradients at and beside Sn, Sb and Te. In our tests it moved some heavy elements' by next to nothing, and Bi's in Bi₂Se₃ by over half.", "The remaining notes are on the crystal's structure and ground state.", "Without spin–orbit coupling, a narrow gap in r²SCAN+rVV10 of a compound of Sb, Te, Hg or Tl can be too wide as well as too narrow.", "With spin–orbit coupling a gap in r²SCAN+rVV10 is usually too narrow, so it needn't be nearer the real one than the gap without."], "values": {"sites": {"K": {"Vzz_1e21_V_per_m2": -0.82, "asymmetry": 0.15, "isotope": "39K", "quadrupole_coupling_size_MHz": 1.2, "highest_NQR_line_MHz": 0.6}, "Sn": {"Vzz_1e21_V_per_m2": -9.53, "asymmetry": 0.01}, "Sb": {"Vzz_1e21_V_per_m2": -2.78, "asymmetry": 0.69, "Vzz_axis": "at 21° to its shortest bond (to Te)", "isotope": "121Sb", "quadrupole_coupling_size_MHz": 36.5, "highest_NQR_line_MHz": 10.2}, "Te1": {"Vzz_1e21_V_per_m2": 14.5, "asymmetry": 0.03}, "Te2": {"Vzz_1e21_V_per_m2": 7.05, "asymmetry": 0.46}, "Te3": {"Vzz_1e21_V_per_m2": -13.9, "asymmetry": 0.59}}}, "structure": {"cell": {"a": 9.112, "b": 4.369, "c": 11.526, "beta": 108.27}, "sites": [["K", "2e", 0.2283, 0.25, 0.2769], ["Sn", "2e", 0.1288, 0.25, 0.5526], ["Sb", "2e", 0.6363, 0.25, 0.1539], ["Te", "2e", 0.1103, 0.25, 0.796], ["Te", "2e", 0.6104, 0.25, 0.8925], ["Te", "2e", 0.6445, 0.25, 0.4313]], "relaxed_in": "r²SCAN+rVV10", "starting_structure": "a calculated one from the Alexandria database"}, "ground_state": {"method": "r²SCAN+rVV10", "program": "dft", "energy_above_hull_meV_per_atom": 24, "magnetic_order": "none"}, "notes_on_the_results": {"notes": ["By Löwdin's projections, Sb's p orbital along the axis of Vzz holds 0.88 electrons, and the two across it 0.87 each on average. These counts move charge from anions to cations, so they compare only between sites with like neighbours, and to about 0.03 electron. In our tests an imbalance of under 0.2 electron followed the gradient poorly."]}, "run_times": {"this_property": ["r²SCAN+rVV10 single point with electric field gradients (12 atoms, 96 k-points): 18 s on 16 vCPUs (Intel Xeon).", "r²SCAN+rVV10 single point (12 atoms, 96 k-points): 24 s on 16 vCPUs (Intel Xeon).", "Together these used 11 vCPU-minutes."]}}